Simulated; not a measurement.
{"formula": "Y2O3", "space_group": "Ia-3", "property": "a dopant's or impurity's charge states, levels and formation energy", "of": {"defect": "interstitial K"}, "series": ["Guests between the atoms in Y2O3 (Ia-3)", "K between the atoms in different crystals"], "results": {"r²SCAN": {"method": {"name": "r²SCAN supercell at one k-point, searched from several starting structures in PBEsol, corrected for its size, and set against HSE06's band edges, with the energies of the states that are stable or nearly so from a larger supercell of 160 atoms", "program": "VASP 6.6.1 for the supercells and the alignment of the band edges, and our DFT code for the host's permittivities, gap in HSE06 and competing phases, with our own scripts for the search, the relaxations and the size correction", "known_error": "As it's run here, against 10 measured levels of interstitials (all in Si or Ge), this method was 0.08 eV off on average, or 7% of the gap (18% at worst), where guessing mid-gap is 27% off. Any that it didn't find in the gap (2) count as at its edge. That passed our mark. The tests of the method as it's run here weren't blind: the calculation, and our rules for which values count, were refined after results on those cases had been seen, though nothing was fitted to them. Formation energies were checked only for 8 interstitial 3d metals in Si, and were 0.43 eV (16%) from measured ones on average, and mostly too low.", "formation_energies": "They are VASP's, all shifted by under 0.01 eV, which is our DFT code's difference from it on single points at a charge of +1, each with its own elements. That is because VASP's PAW files here are lighter."}, "values": {"host_band_gap_in_HSE06_eV": 5.65, "stable_charges": null, "transition_levels": [{"charges": "+1/0", "above_valence_band_eV": null, "below_conduction_band_eV": null}], "formation_energy_with_fermi_level_at_valence_band_top_eV": {"+1": -0.46, "0": null}, "formation_energy_with_fermi_level_in_mid_gap_eV": 2.37, "growth_for_these_energies": {"favours_the_defect": "most", "chemical_potentials_from_elements_at_0_K_eV": {"K": 0.0}, "in_equilibrium_with": ["elemental K"]}, "unpaired_electrons": {"+1": 0, "0": 1}}, "bader_charges": {"method": "Bader's partition of r²SCAN's density in our DFT code, on VASP's structures and spins, in units of e. They are usually much smaller than formal charges.", "by_the_cell's_charge": {"+1": {"guest": 0.73, "nearest_neighbours": [{"element": "Y", "count": 4, "mean_charge": 2.18, "in_the_perfect_crystal": 2.21}, {"element": "O", "count": 6, "mean_charge": -1.47, "in_the_perfect_crystal": -1.47}]}, "−1": {"guest": 0.71, "nearest_neighbours": [{"element": "Y", "count": 4, "mean_charge": 1.96, "in_the_perfect_crystal": 2.21}, {"element": "O", "count": 6, "mean_charge": -1.48, "in_the_perfect_crystal": -1.47}]}}}, "second_code": {"method": "Our DFT code repeated the stable states in r²SCAN as single points on VASP's structures and spins, with its own PAW files and its own energies of the elements. It then searched each for a lower electronic state, with the spin free and the atoms held. The structures, the band edges, any change in a larger supercell and any hydrogen-like estimate are taken from the first calculation, so those aren't checked. For a localised carrier only the closed shell at its structure was repeated, since its energy is taken from that.", "formation_energy_from_the_elements_in_mid_gap": {"VASP_eV": 2.37, "dft_eV": 2.37, "difference_as_percent": 0.0}, "search_by_charge": {"+1": "It found no state more than 0.05 eV lower.", "−1": "It found no state more than 0.05 eV lower."}}}, "HSE06": {"method": {"name": "HSE06 supercell at one k-point, with the atoms relaxed from where r²SCAN left them after a search in PBEsol, and corrected for its size, with r²SCAN's changes of energy in a larger supercell of 160 atoms", "program": "Our DFT code, after the semilocal runs in VASP 6.6.1, with our own scripts for the search, the relaxations and the size correction", "known_error": "As it's run here, against 9 measured levels of interstitials (all in Si or Ge), this method was 0.13 eV off on average, or 12% of the gap (28% at worst), where guessing mid-gap is 26% off. Any that it didn't find in the gap (2) count as at its edge. That missed our pass mark, since it lacked over a fifth of the levels. It gave no value for 1 more. The tests of the method as it's run here weren't blind: the calculation, and our rules for which values count, were refined after results on those cases had been seen, though nothing was fitted to them."}, "values": {"host_band_gap_eV": 5.65, "stable_charges": [1, 0], "further_charges_may_be_stable": true, "transition_levels": [{"charges": "+1/0", "above_valence_band_eV": 4.78, "below_conduction_band_eV": 0.87}]}}, "DD-RSH-CAM": {"method": {"name": "DD-RSH-CAM supercell at one k-point, with the atoms relaxed from where r²SCAN left them after a search in PBEsol, and corrected for its size, with r²SCAN's changes of energy in a larger supercell of 160 atoms", "program": "Our DFT code, after the semilocal runs in VASP 6.6.1, with our own scripts for the search, the relaxations and the size correction", "known_error": "As it's run here, against 9 measured levels of interstitials (all in Si or Ge), this method was 0.23 eV off on average, or 20% of the gap (54% at worst), and mostly too high, where guessing mid-gap is 26% off. Any that it didn't find in the gap (2) count as at its edge. That missed our pass mark, since it lacked over a fifth of the levels. It gave no value for 1 more. The tests of the method as it's run here weren't blind: the calculation, and our rules for which values count, were refined after results on those cases had been seen, though nothing was fitted to them."}, "values": {"host_band_gap_eV": 7.08, "stable_charges": [1, 0], "further_charges_may_be_stable": true, "transition_levels": [{"charges": "+1/0", "above_valence_band_eV": 5.84, "below_conduction_band_eV": 1.24}], "capture_of_a_carrier": {"charge_before": 0, "captures": "hole", "zero_phonon_line_eV": 5.84, "relaxation_energy_eV": 1.33, "mean_phonon_energy_meV": 53, "huang_rhys_factor": 25.2, "classical_barrier_to_nonradiative_capture_eV": 3.84, "emission_peak_if_radiative_eV": 4.52, "emission_width_at_300_K_eV": 0.71}}}}, "formation_energy_from_the_elements_in_mid_gap": {"about": "The guest comes from its element at 0 K, and any atom that it replaces returns to its own, so no compound limits their chemical potentials. The Fermi level is in the middle of HSE06's gap, and each method has its own lowest charge there. The elements have r²SCAN's structures and magnetic orders in each method, but for weak moments and moves worth under 0.05 eV, and any change that r²SCAN found in a larger supercell is added in each. Unless it's noted otherwise, the r²SCAN and rev-vdW-DF2 values are VASP's, shifted by our DFT code's difference from it on single points in r²SCAN. The HSE06 value comes from the same code and supercells as its levels, with no dispersion forces. The rev-vdW-DF2 value comes from single points in VASP on r²SCAN's structures and spins, at each charge within 0.5 eV of the lowest in r²SCAN. HSE06's and rev-vdW-DF2's formation energies haven't been checked against measurements.", "r²SCAN": {"program": "VASP, shifted towards our DFT code", "charge": 1, "energy_eV": 2.37}, "HSE06": {"program": "our DFT code", "charge": 1, "energy_eV": 2.66, "by_charge_with_fermi_level_at_valence_band_top_eV": {"+1": -0.17, "0": 4.61}}, "rev-vdW-DF2": {"program": "VASP, shifted towards our DFT code", "charge": 1, "energy_eV": 2.34}, "agreement": {"on_the_sign": "they agree", "spread_eV": 0.32, "spread_as_percent_of_the_mean_size": 13}}, "explaining_quantities": {"about": "These are for the first supercell, and the charges that came out stable, except those whose energy is only an estimate. Each functional relaxes from the last one's structure, and stops once it's predicted to gain under 8 meV more (16 in r²SCAN, after its first step), so distances may be a few hundredths of an Å off its own minimum, or still the last one's. One k-point can split bonds that should be equal, by as much as 6% for a soft centre in a narrow gap, and so a splitting of that size doesn't show a real distortion. A guest's move off its site may be false too. Orbitals are Kohn–Sham ones at the supercell's one k-point, which misses the band edges, and count from that functional's own valence-band top with no correction for the cell's charge, so they aren't transition levels. The nearest atoms needn't all be bonded.", "host_band_edges_on_r²SCAN's_structure_with_the_mean_potentials_aligned": {"r²SCAN": {"valence_band_top_eV": 0.0, "conduction_band_bottom_eV": 4.67}, "HSE06": {"valence_band_top_eV": -0.74, "conduction_band_bottom_eV": 4.92}}, "host_static_permittivity_in_r²SCAN_principal_values": [12.8, 12.8, 12.8], "r²SCAN": {"moments_and_shares": "within VASP's atomic spheres", "by_charge": {"+1": {"is_settled": false, "no_atom_moved_in_this_functional": true, "nearest_atoms_Å": {"O": [2.46, 2.46, 2.46, 2.48, 2.48, 2.48], "Y": [2.69, 2.69, 2.69, 2.74]}, "largest_move_of_a_host_atom_Å": 0.33, "the_cell's_moment_μB": 0, "highest_filled_orbital": {"eV": -0.06, "percent_on_the_guest": 0}, "lowest_empty_orbital": {"eV": 4.81, "percent_on_the_guest": 8}}, "0": {"is_settled": false, "nearest_atoms_Å": {"O": [2.43, 2.43, 2.43, 2.53, 2.54, 2.54], "Y": [2.74, 2.74, 2.74, 2.76]}, "largest_move_of_a_host_atom_Å": 0.55, "percent_of_the_trapped_carrier_on_the_guest": 3}, "-1": {"is_settled": false, "nearest_atoms_Å": {"O": [2.43, 2.43, 2.43, 2.55, 2.55, 2.56], "Y": [2.77, 2.76, 2.77, 2.77]}, "largest_move_of_a_host_atom_Å": 0.63, "the_cell's_moment_μB": 0, "highest_filled_orbital": {"eV": 4.0, "percent_on_the_guest": 3}, "lowest_empty_orbital": {"eV": 4.97, "percent_on_the_guest": 1}}}}, "HSE06": {"moments_and_shares": "Hirshfeld's and Voronoi's, in our DFT code", "by_charge": {"+1": {"no_atom_moved_in_this_functional": true, "nearest_atoms_Å": {"O": [2.46, 2.46, 2.46, 2.48, 2.48, 2.48], "Y": [2.69, 2.69, 2.69, 2.74]}, "largest_move_of_a_host_atom_Å": 0.33, "the_cell's_moment_μB": 0, "highest_filled_orbital": {"eV": -0.08, "percent_on_the_guest": 0}, "lowest_empty_orbital": {"eV": 5.85, "percent_on_the_guest": 4}}, "0": {"nearest_atoms_Å": {"O": [2.43, 2.43, 2.43, 2.54, 2.54, 2.54], "Y": [2.75, 2.75, 2.75, 2.76]}, "largest_move_of_a_host_atom_Å": 0.56, "the_cell's_moment_μB": 1, "moment_on_the_guest_μB": 0.02, "highest_filled_orbital": {"eV": 3.9, "percent_on_the_guest": 2}, "lowest_empty_orbital": {"eV": 5.88, "percent_on_the_guest": 3}}, "-1": {"is_settled": false, "nearest_atoms_Å": {"O": [2.43, 2.44, 2.43, 2.56, 2.56, 2.56], "Y": [2.78, 2.78, 2.78, 2.78]}, "largest_move_of_a_host_atom_Å": 0.65, "the_cell's_moment_μB": 0, "highest_filled_orbital": {"eV": 4.51, "percent_on_the_guest": 2}, "lowest_empty_orbital": {"eV": 5.98, "percent_on_the_guest": 1}}}}, "DD-RSH-CAM": {"moments_and_shares": "Hirshfeld's and Voronoi's, in our DFT code", "by_charge": {"+1": {"nearest_atoms_Å": {"O": [2.47, 2.47, 2.47, 2.48, 2.48, 2.48], "Y": [2.69, 2.69, 2.69, 2.72]}, "largest_move_of_a_host_atom_Å": 0.31, "the_cell's_moment_μB": 0, "highest_filled_orbital": {"eV": -0.08, "percent_on_the_guest": 0}, "lowest_empty_orbital": {"eV": 7.4, "percent_on_the_guest": 2}}, "0": {"nearest_atoms_Å": {"O": [2.43, 2.43, 2.43, 2.54, 2.54, 2.54], "Y": [2.75, 2.75, 2.75, 2.76]}, "largest_move_of_a_host_atom_Å": 0.55, "the_cell's_moment_μB": 1, "moment_on_the_guest_μB": 0.02, "highest_filled_orbital": {"eV": 4.46, "percent_on_the_guest": 1}, "lowest_empty_orbital": {"eV": 7.38, "percent_on_the_guest": 2}}, "-1": {"is_settled": false, "nearest_atoms_Å": {"O": [2.44, 2.44, 2.44, 2.56, 2.56, 2.56], "Y": [2.77, 2.77, 2.78, 2.78]}, "largest_move_of_a_host_atom_Å": 0.64, "the_cell's_moment_μB": 0, "highest_filled_orbital": {"eV": 5.1, "percent_on_the_guest": 2}, "lowest_empty_orbital": {"eV": 7.45, "percent_on_the_guest": 1}}}}}, "structure": {"host": {"relaxed_in": "r²SCAN", "relaxed_by": "our DFT code", "cell": {"a": 10.609}, "sites": [["Y", "8a", 0, 0, 0], ["Y", "24d", 0.2826, 0, 0.25], ["O", "48e", 0.0983, 0.1408, 0.6299]], "starting_structure": "a measured one from the Crystallography Open Database"}, "defect_in_r²SCAN": {"supercell_vectors_Å": [[0.0, 0.0, -10.609], [0.0, 10.609, 0.0], [10.609, 0.0, 0.0]], "the_16_nearest_atoms_from_the_guest_by_charge_Å": {"+1, not settled": [["O", -0.02, -2.46, 0.08], ["O", 0.08, -0.02, -2.46], ["O", -2.46, 0.09, -0.02], ["O", 0.0, -0.38, 2.45], ["O", 2.45, 0.0, -0.38], ["O", -0.38, 2.45, 0.0], ["Y", 1.73, -1.53, 1.38], ["Y", 1.37, 1.73, -1.53], ["Y", -1.53, 1.38, 1.73], ["Y", -1.59, -1.58, -1.58], ["O", 2.87, 0.05, 2.52], ["O", 0.05, 2.53, 2.87], ["O", 2.52, 2.88, 0.05], ["O", -0.35, -2.92, -2.8], ["O", -2.92, -2.8, -0.35], ["O", -2.8, -0.35, -2.92]], "0, not settled": [["O", -2.41, 0.24, 0.13], ["O", 0.11, -2.41, 0.23], ["O", 0.25, 0.12, -2.41], ["O", -0.23, 2.52, 0.12], ["O", 0.12, -0.24, 2.52], ["O", 2.52, 0.11, -0.23], ["Y", 1.49, 1.83, -1.39], ["Y", -1.4, 1.48, 1.83], ["Y", 1.83, -1.4, 1.49], ["Y", -1.59, -1.61, -1.59], ["O", -2.69, -0.17, -2.82], ["O", -0.16, -2.83, -2.69], ["O", -2.83, -2.7, -0.16], ["O", 2.66, 3.0, 0.18], ["O", 0.18, 2.65, 3.01], ["O", 3.0, 0.17, 2.65]], "-1, not settled": [["O", 0.18, -2.4, 0.31], ["O", -2.4, 0.31, 0.18], ["O", 0.32, 0.18, -2.4], ["O", -0.17, 2.54, 0.17], ["O", 2.54, 0.16, -0.17], ["O", 0.17, -0.18, 2.54], ["Y", 1.54, 1.86, -1.35], ["Y", -1.35, 1.53, 1.87], ["Y", 1.86, -1.35, 1.53], ["Y", -1.6, -1.61, -1.59], ["O", -2.65, -0.1, -2.79], ["O", -0.09, -2.79, -2.65], ["O", -2.79, -2.65, -0.09], ["Y", -1.21, 1.41, -3.56], ["Y", -3.56, -1.21, 1.42], ["Y", 1.42, -3.56, -1.21]]}}}, "notes": {"on all the methods": ["Charges from +1 to −1 were calculated, in a supercell of 80 atoms whose images lie 10.6 Å apart. There, at one mean-value k-point, away from Γ, VASP relaxed 45 defect structures with PBEsol, and then, with r²SCAN, the best at each charge that the defect held. A relaxation stops, often at its first step in the second functional, once it is predicted to gain under 4 meV more in the first or 8 meV in the second (16 after its first step), and that gain is counted. One that runs out of steps may have up to 50 meV left. The size correction (after Kumagai and Oba) uses a static permittivity of 12.8. Of the structures in PBEsol, 36 began from random places, at charges of +1, 0 and −1. Where PBEsol left other forms near the best there, the lowest few were relaxed in r²SCAN too. That stage found no clearly lower state that is counted.", "At a charge of −1 the defect has more electrons than its kind usually holds. The extra electrons may be trapped on the host's atoms beside it, and no run shows whether they would be lower if trapped far away.", "Only its likeliest places and some random ones were calculated, so a lower one may have been missed.", "A guest that takes a host atom's site, and leaves that atom between the others, can count as this defect too, but the search often misses such forms. The values aren't compared with those of the two as separate defects, which may cost less.", "Only the nearest neighbours are listed, so longer bonds may be left out.", "Every value leaves out spin–orbit coupling, which in r²SCAN hardly changes the host's gap.", "The host was relaxed with its symmetry kept. On a coarser k-mesh that both codes took, VASP's gap with the supercell's PAW files differs from our DFT code's in HSE06 by −0.007 eV (−0.1%), and in DD-RSH-CAM by −0.018 eV (−0.3%).", "DD-RSH-CAM's share of exact exchange comes from the electronic permittivity in r²SCAN, and wasn't made self-consistent. Fitted to the screening in the random-phase approximation on r²SCAN's bands, its inverse range is 1.37 Å⁻¹.", "The search can still miss a lower structure. In 91 settled defects of a random sample, twelve further random starting structures at each charge that they held lowered the least energy at some Fermi level by over 0.1 eV in 11, in r²SCAN's first supercell. The median of those falls was 0.4 eV (17% of the gap), and the largest 1.9 eV. Counting unstable charges too, 27 of 424 states fell by over 0.1 eV. This record's values include no such further random structures.", "To scale any error here, 0.1 eV is 1.8% of this crystal's gap in HSE06. The tests and other runs of ours that the methods' notes cite mostly used earlier builds of the programs."], "on r²SCAN": ["Aligned by the mean electrostatic potential, HSE06's valence-band top lies 0.74 eV below r²SCAN's, and its conduction-band bottom 0.24 eV above r²SCAN's, whose gap is 4.67 eV with the supercell's settings. Unless it is said below, a deep level stays put while those edges move, so its depth changes by that edge's shift.", "With r²SCAN, VASP also relaxed the states that are stable or nearly so in a larger supercell, of 160 atoms whose images lie 15.0 Å apart, and corrected them likewise. That changed their energies by 0.00 eV at +1, −0.01 eV at 0, −0.02 eV at 0 with the electron trapped and 0.00 eV at −1. The results include those changes, while the structures and the relaxation that follows a capture are the first cell's. Any other charge takes the change of the nearest one that was repeated without a trapped carrier. Counting from the valence-band top, the first cell alone gave (+1/0) at 4.56 eV; (0/−1) unsettled at 5.57 eV. Not all of that is settled.", "At a charge of +1, it has 6 O at 2.47 Å and 4 Y at 2.69 to 2.74 Å. At a charge of −1, it has 6 O at 2.43 to 2.56 Å and 4 Y at 2.77 Å. At a charge of 0 the defect has the localised electron. 41% of its orbital is on one Y, with 32% in all on three more Y nearby. The first Y's 6 bonds to O, of 2.19 to 2.45 Å, change by between −0.01 and +0.21 Å. The Y moves 0.23 Å relative to those neighbours.", "The following capture's numbers are only for information, and aren't settled, since the energy of one of its two charges isn't. At a charge of 0 the defect can capture a hole from the valence-band top, which frees 4.53 eV. The atoms then move, by 3.2 amu^½ Å in mass-weighted distance, and give 1.19 eV to phonons, so the emission peaks at 3.35 eV. Of that relaxation, 0.30 eV is the correction for the cell's size, mostly for the ions' polarisation beyond it. The motion and its forces are only those within the cell. By the forces that set off that motion, the phonons' mean energy is 49 meV, and so the Huang–Rhys factor is 24. That makes the band 0.57 eV wide at half its height in the cold, and 0.66 eV at 300 K. The two states' parabolas cross 2.4 eV up, which is the classical barrier to capture without light. Any error in HSE06's gap passes into these energies.", "At a charge of 0 the electron is loosely trapped. In our tests such ones came out up to 1.1 eV deeper than in HSE06, so that charge's energy and levels aren't settled. A charge more negative than 0 would be unusual for this defect, and isn't counted. Whether a charge more negative than 0 is stable isn't known, since that turns on an energy that this method can't give.", "These numbers aren't settled, and are only for information. The charges that came out stable are +1, 0 and −1. With the Fermi level at the valence-band top, the formation energy came out at 4.08 eV at a charge of 0 and 9.67 eV at −1. A localised carrier's energy is from an orbital of the distorted cell without it, and moves with its band edge from r²SCAN to HSE06. Counted from the valence-band top, the runs put the level (+1/0) at 4.54 eV and the level (0/−1) at 5.59 eV.", "With the Fermi level less than 0.46 eV above the valence-band top its energy is below zero, so it would form until it had pushed the Fermi level back.", "HSE06 often makes so wide a gap too narrow, by a few tenths of an eV or, in the widest, by over 2 eV, so levels may lie further from one edge or both than is given, and one just inside the true gap may be missed. The edges' error also passes into the formation energies of charged states, and of those with a shallow or localised carrier.", "The chemical potentials rest on energies at 0 K in r²SCAN, by our DFT code, of the elements, the host and any competing phases, each relaxed within its symmetry and searched for lower magnetic states in small cells. Those phases were picked from lists of known and predicted crystals by earlier calculations and learned potentials' estimates, so one may have been missed. Unmeasured cells that seem to be only the host with a little of the guest weren't counted.", "Between the charges +1 and −1 this K's Bader charge changes by only 0.02 e, so the carriers that make that difference probably lie mostly on the host's atoms."], "on HSE06": ["Our DFT code then relaxed the perfect cell and four of the defect's structures in HSE06, on the same lattice. The perfect cell's atoms hardly moved. The valence-band top and the gap of 5.65 eV are HSE06's by our DFT code for the crystal's own cell, whose atoms were relaxed likewise, but on a k-mesh and with its symmetry kept. That hardly changed the gap.", "The study in r²SCAN has these doubts. At a charge of 0 the electron is loosely trapped. In our tests such ones came out up to 1.1 eV deeper than in HSE06, so that charge's energy and levels aren't settled. A charge more negative than 0 would be unusual for this defect, and isn't counted. Whether a charge more negative than 0 is stable isn't known, since that turns on an energy that this method can't give. The hybrid started only from its structures, so a level beside a charge of −1 isn't settled here either.", "At each structure's end our DFT code searched for a lower electronic state, with the net spin free. The atoms were held in that search, so it can miss a state that is lower only once they have moved. For the states that count it found none more than 0.03 eV lower.", "With r²SCAN, VASP also relaxed the states that are stable or nearly so in a larger supercell, of 160 atoms whose images lie 15.0 Å apart, and corrected them likewise. That changed their energies by 0.00 eV at +1, −0.02 eV at 0 and 0.00 eV at −1. HSE06 wasn't run in that cell, and its energies at those charges are given the same changes. Any other charge takes the change of the nearest one that was repeated without a trapped carrier. Where its own electron is spread and not trapped, that state takes the change of the one without it.", "Counting from the valence-band top, the study from r²SCAN's energies, in the same gap, has (+1/0) at 4.53 eV; (0/−1) unsettled at 5.59 eV. That study's energy at a charge of 0 isn't plain r²SCAN's, whose self-interaction tends to spread a carrier. The trapped electron's energy is taken from its orbital, as calculated in the same structure without that carrier. Not all of that study's levels are settled.", "At a charge of +1, it has 6 O at 2.47 Å and 4 Y at 2.69 to 2.74 Å. At a charge of 0, with one unpaired electron and 75% of the atoms' spin on four Y, it has 6 O at 2.43 to 2.54 Å and 4 Y at 2.75 Å. At a charge of −1, it has 6 O at 2.43 to 2.56 Å and 4 Y at 2.78 Å.", "The defect's own relaxation in HSE06 gained 0.00 eV at +1, 0.01 eV at 0 and 0.01 eV at −1. With self-interaction taken out, the study in r²SCAN traps an electron 1.12 eV from the conduction-band bottom, at a charge of 0. Methods can differ by half an eV or more on such a carrier, even on one structure.", "Of that relaxation, 0.20 eV is the correction for the cell's size, mostly for the ions' polarisation beyond it. The motion and its forces are only those within the cell. By the forces that set off that motion, the phonons' mean energy is 51 meV, and so the Huang–Rhys factor is 25. That makes the band 0.59 eV wide at half its height in the cold, and 0.68 eV at 300 K. The two states' parabolas cross 2.5 eV up, which is the classical barrier to capture without light. Any error in HSE06's gap passes into these energies. Stiff modes rule the phonons' mean energy, so the Huang–Rhys factor is a lower bound. This hybrid's light, as it's calculated here, wasn't checked against measurement.", "HSE06 often makes so wide a gap too narrow, by a few tenths of an eV or, in the widest, by over 2 eV, so levels may lie further from one edge or both than is given, and one just inside the true gap may be missed."], "on DD-RSH-CAM": ["Our DFT code then relaxed the perfect cell and four of the defect's structures in DD-RSH-CAM, on the same lattice. The perfect cell's atoms moved by up to 0.01 Å, which gained 0.03 eV, and the defect's structures were given the same moves beforehand. The valence-band top and the gap of 7.08 eV are DD-RSH-CAM's by our DFT code for the crystal's own cell, whose atoms were relaxed likewise, but on a k-mesh and with its symmetry kept. That hardly changed the gap. DD-RSH-CAM's share of exact exchange falls from 100% at short range to 27% at long range, which is the inverse of the crystal's electronic permittivity, and is half way between at 0.3 Å.", "The study in r²SCAN has these doubts. At a charge of 0 the electron is loosely trapped. In our tests such ones came out up to 1.1 eV deeper than in HSE06, so that charge's energy and levels aren't settled. A charge more negative than 0 would be unusual for this defect, and isn't counted. Whether a charge more negative than 0 is stable isn't known, since that turns on an energy that this method can't give. The hybrid started only from its structures, so a level beside a charge of −1 isn't settled here either.", "At each structure's end our DFT code searched for a lower electronic state, with the net spin free. The atoms were held in that search, so it can miss a state that is lower only once they have moved. For the states that count it found none more than 0.03 eV lower.", "With r²SCAN, VASP also relaxed the states that are stable or nearly so in a larger supercell, of 160 atoms whose images lie 15.0 Å apart, and corrected them likewise. That changed their energies by 0.00 eV at +1, −0.02 eV at 0 and 0.00 eV at −1. DD-RSH-CAM wasn't run in that cell, and its energies at those charges are given the same changes. Any other charge takes the change of the nearest one that was repeated without a trapped carrier. Where its own electron is spread and not trapped, that state takes the change of the one without it.", "As the Fermi level rises through the gap, the defect's charge seems to go from +1 to 0, then −1. (+1/0) lies 5.84 eV above the valence-band top and 1.24 eV below the conduction-band bottom. (0/−1) isn't settled, and came out 6.45 eV above the valence-band top and 0.63 eV below the conduction-band bottom.", "Counting from the valence-band top, the study from r²SCAN's energies, in HSE06's gap of 5.7 eV, has (+1/0) at 4.53 eV; (0/−1) unsettled at 5.59 eV. That puts (+1/0) 1.12 eV below HSE06's conduction-band bottom. That study's energy at a charge of 0 isn't plain r²SCAN's, whose self-interaction tends to spread a carrier. The trapped electron's energy is taken from its orbital, as calculated in the same structure without that carrier. Not all of that study's levels are settled.", "At a charge of 0, with one unpaired electron and 74% of the atoms' spin on four Y, it has 6 O at 2.43 to 2.54 Å and 4 Y at 2.75 Å. At a charge of −1, it has 6 O at 2.44 to 2.56 Å and 4 Y at 2.78 Å.", "The defect's own relaxation in DD-RSH-CAM gained 0.01 eV at +1, 0.01 eV at 0 and 0.02 eV at −1. With self-interaction taken out, the study in r²SCAN traps an electron 1.12 eV from the conduction-band bottom, at a charge of 0. Methods can differ by half an eV or more on such a carrier, even on one structure.", "At a charge of 0 the defect can capture a hole from the valence-band top, which frees 5.84 eV. The atoms then move, by 3.4 amu^½ Å in mass-weighted distance, and give 1.33 eV to phonons, so the emission peaks at 4.52 eV. Of that relaxation, 0.21 eV is the correction for the cell's size, mostly for the ions' polarisation beyond it. The motion and its forces are only those within the cell. By the forces that set off that motion, the phonons' mean energy is 53 meV, and so the Huang–Rhys factor is 25. That makes the band 0.62 eV wide at half its height in the cold, and 0.71 eV at 300 K. The two states' parabolas cross 3.8 eV up, which is the classical barrier to capture without light. Any error in DD-RSH-CAM's gap passes into these energies. Stiff modes rule the phonons' mean energy, so the Huang–Rhys factor is a lower bound. This hybrid's light, as it's calculated here, wasn't checked against measurement.", "In our tests on oxides of Zn, Cd or main-group metals, DD-RSH-CAM's gap was usually wider than the measured one, in nine of them by 0.7 eV on average. So this gap may be too wide, and levels may lie nearer one edge or both than is given."]}, "run_times": ["HSE06 single point, with a search for lower states, in our DFT code, 2 runs (80 to 81 atoms): 143 to 388 s each on 8 vCPUs (AMD EPYC).", "HSE06 relaxation, with a search for lower states, in our DFT code, 5 runs (80 to 81 atoms): 232 to 1,324 s each on 8 vCPUs (AMD EPYC, Intel Xeon).", "HSE06 band edges of the host in our DFT code (40 atoms): 54 s on 16 vCPUs (AMD EPYC).", "HSE06 relaxation of the host's own cell in our DFT code (40 atoms): 318 s on 8 vCPUs (Intel Xeon).", "HSE06 band edges of the host in our DFT code (40 atoms): 151 s on 8 vCPUs (Intel Xeon).", "DD-RSH-CAM single point, with a search for lower states, in our DFT code, 2 runs (80 to 81 atoms): 214 to 528 s each on 8 vCPUs (AMD EPYC).", "DD-RSH-CAM relaxation, with a search for lower states, in our DFT code, 5 runs (80 to 81 atoms): 414 to 1,763 s each on 8 vCPUs (AMD EPYC, Intel Xeon).", "DD-RSH-CAM band edges of the host in our DFT code (40 atoms): 93 s on 16 vCPUs (AMD EPYC).", "DD-RSH-CAM relaxation of the host's own cell in our DFT code (40 atoms): 278 s on 8 vCPUs (AMD EPYC).", "DD-RSH-CAM band edges of the host in our DFT code (40 atoms): 675 s on 8 vCPUs (Intel Xeon).", "HSE06 single point of a reference in our DFT code (1 atoms): 16 s on 8 vCPUs (AMD EPYC).", "r²SCAN single point, with a search for lower states, in our DFT code, 4 runs (80 to 81 atoms): 51 to 224 s each on 8 vCPUs (AMD EPYC, Intel Xeon).", "r²SCAN single point of a reference in our DFT code (1 atoms): 4 s on 8 vCPUs (AMD EPYC)."]}